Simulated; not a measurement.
{"property": "core-level binding energies and their shifts (XPS)", "surface": "bare Ta(110)", "species": "SiMe2(NMe2)2 (bis(dimethylamino)dimethylsilane), after a reaction on the surface. It is split into C4H12NSi (bonded to the surface's Ta), C2H5N (bonded to the surface's Ta) and H (bonded to the surface's Ta). Within the adsorbate 1 Si–N and 1 C–H bonds opened.", "structure_from": "r²SCAN+rVV10 in our DFT code relaxed it, after a search with a learned potential. That search was for the whole adsorbate and met this product on the way, so other products may lie lower, and the barrier to it wasn't calculated. In that functional it lies at -4.66 eV from the clean slab and the free adsorbate.", "series": ["Core levels of the products of the adsorption of SiMe2(NMe2)2 on the close-packed faces of bare metals, changing the metal"], "slab": "The slab was cut from the bulk crystal, with 4 atomic layers. The lowest 2 are held at the bulk's places. Here its cell has 64 Ta, Si, 6 C, 18 H and 2 N in all, on 1.23 nm², which makes 0.81 of the added species per nm².", "definition": "A binding energy is the energy that takes one electron out of that atom's core shell, with the other electrons relaxed and the nuclei held, as in the main line of an X-ray photoelectron spectrum (XPS). It counts from the Fermi level. For a shift from a gas, the clean face's work function is added. A shift is this line less the other, so that a positive one is a higher binding energy. Its initial-state part is the change in the depth of the shell's Kohn–Sham level without a hole, and its final-state part is the rest, which is negative where the hole is better screened. Satellites, multiplets and vibrations are left out.", "method": "Plane-wave PAW DFT in VASP 6.6.1, in r²SCAN, RPBE and PBEsol, all on that one structure, with a cutoff of 450 eV, real-space projectors, Gaussian smearing of 0.15 eV, a shifted 3×3 mesh, and the Coulomb kernel cut off across the vacuum. The PAW files are Ta_pv, Si_GW, C, H and N_GW. Each energy is the difference of two self-consistent total energies, with and without the hole (ΔSCF). The hole is spherical and has no spin, and the rest of the core is frozen. The runs have no spin. The electron goes to the Fermi level. Our own classical correction, for a charge and its mirror image with the calculated dipole, takes out the repulsion of the hole's periodic images. Charges are Bader's, from critic2, and count the hole's own. They're only a rough guide to a shift, since a hole makes its atom's basin swell, and the border between two atoms of one element moves easily. So a species' gain of Bader electrons overstates what the hole draws from the slab, most of all where its atom is bonded to the surface. A bond here is a distance within about 0.4 Å of the sum of two covalent radii. For H that is 0.3 Å, so a line's fragment may be named without an H that bridges to the surface.", "scale": "The calculation gives only differences, so each functional is made to match one measured line of each element, which no shift depends on: Si 2p3/2 at 107.1 eV in SiH4 gas (our estimate from the 107.3 eV that Ozaki et al., 2016 give for Si 2p, which we take for the doublet's centre); N 1s at 405.52 eV in NH3 gas (as given by Jana and Herbert, 2023); C 1s at 290.84 eV in CH4 gas (as given by Wang and Chong, 2025); Ta 4f7/2 at 21.6 eV from the Fermi level in tantalum (as given by the X-Ray Data Booklet).", "known_errors": "Our lab check was on faces of metals, clean and with atoms or small molecules. r²SCAN missed 19 measured shifts of the substrate's own top atoms by 0.07 eV on average, or 20% of their mean size (RPBE by 0.06 eV and PBEsol by 0.06 eV), and by 0.1 at most, and had the right sign in 15 of the 15 of 0.2 eV or more. It missed 34 binding energies by 0.20 eV on average, or 0.05% (RPBE by 0.26 eV and PBEsol by 0.27 eV), and by 0.7 at most. In a change of those from one species or surface to another it missed by 0.29 eV, or 23% of the changes' mean size. That met our own marks. It had no case like this one, with such a species on this sort of substrate, so these values' errors may be larger. On the molecules by which we chose the PAW files, r²SCAN's shifts differed on average from those of all-electron PySCF, whose whole core relaxes, by 0.18 eV for Si (7%; 6 molecules; 0.11 eV in the final-state part alone), 0.04 eV for N (1%; 8 molecules; 0.02 eV in the final-state part alone), 0.05 eV for C (1%; 10 molecules; 0.03 eV in the final-state part alone) and 0.19 eV for Ta (6%; 3 molecules; 0.07 eV in the final-state part alone). In tests on Al, Cu or Ru, a line moved by 0.02 eV on average and 0.07 at most with the holes twice as far apart, at the same coverage (6 holes, in PBEsol); by 0.01 eV on average and 0.02 at most with a finer k-mesh (6 holes, in PBEsol); by 0.04 eV on average and 0.14 at most with a cutoff of 600 eV and exact projectors (6 holes, in r²SCAN). At the top of a tall species the holes' distance moved one by 0.11 eV. No thicker slab of a metal was tested. No shift of a surface species from a free molecule was checked against measurements, and such a one also has the error of the face's vacuum level. The lines are for this coverage, and include the field of the species in the other cells. In three PBEsol tests outside metals, a quarter of the coverage moved a line by 0.14 to 0.37 eV, or 14 to 27% of the species' change to the vacuum level. A line also depends on its structure: bonds 0.02 Å shorter moved one molecule's Hf 4f by 0.22 eV.", "not_calculated": "The lines of 4 further sorts of atom in or beside the species.", "substrate": {"about": "Its own lines are of a hole in a supercell of 64 atoms of the bulk crystal, at the slab's calculated lattice. The scales' crystals have lattices of their own, so even a pure metal's line can differ a little from the one that sets its scale.", "binding_energy_eV": {"Ta 4f7/2": {"r²SCAN": 21.57, "RPBE": 21.57, "PBEsol": 21.57}}, "clean_face's_work_function_eV": {"r²SCAN": 4.89, "RPBE": 4.66, "PBEsol": 4.88}, "work_function_with_the_species_in_r²SCAN_eV": 3.45}, "lines": [{"line": "Si 2p3/2", "atom": "Si1", "which_is": "Si in C4H12NSi, bonded to N and 2 C, and to 3 Ta of the surface", "atoms_like_it_with_itself": 1, "bond_lengths_ang": {"N": [1.86], "C": [1.89, 1.91], "surface Ta": [2.72, 2.78, 2.8]}, "height_over_the_clean_face's_outermost_heavy_atom_ang": 2.2, "binding_energy_eV": {"r²SCAN": 100.18, "RPBE": 100.21, "PBEsol": 100.25}, "shifts": [{"from": "free SiMe2(NMe2)2's Si bonded to 2 N and 2 C", "eV": {"r²SCAN": -0.87, "RPBE": -0.98, "PBEsol": -0.77}, "initial-state_part_in_r²SCAN_eV": 1.92, "final-state_part_in_r²SCAN_eV": -2.79}], "in_r²SCAN": {"bader_charge_without_and_with_the_hole_e": [1.56, 0.89], "species'_gain_of_bader_electrons_with_the_hole": 0.89, "correction_for_the_hole's_images_already_included_eV": -0.01}}, {"line": "N 1s", "atom": "N2", "which_is": "N in C2H5N, bonded to 2 C, and to 3 Ta of the surface", "atoms_like_it_with_itself": 1, "bond_lengths_ang": {"C": [1.47, 1.47], "surface Ta": [2.19, 2.29, 2.57]}, "height_over_the_clean_face's_outermost_heavy_atom_ang": 1.6, "binding_energy_eV": {"r²SCAN": 398.56, "RPBE": 398.63, "PBEsol": 398.8}, "shifts": [{"from": "free SiMe2(NMe2)2's N bonded to 2 C and Si", "eV": {"r²SCAN": -0.2, "RPBE": -0.31, "PBEsol": -0.13}, "initial-state_part_in_r²SCAN_eV": 2.87, "final-state_part_in_r²SCAN_eV": -3.07}], "in_r²SCAN": {"bader_charge_without_and_with_the_hole_e": [-1.32, -1.24], "species'_gain_of_bader_electrons_with_the_hole": 0.62, "correction_for_the_hole's_images_already_included_eV": 0.0}}, {"line": "C 1s", "atom": "C3", "which_is": "C in C2H5N, bonded to 2 H and N, and to 2 Ta of the surface", "atoms_like_it_with_itself": 1, "bond_lengths_ang": {"H": [1.1, 1.14], "N": [1.47], "surface Ta": [2.21, 2.41]}, "height_over_the_clean_face's_outermost_heavy_atom_ang": 1.7, "binding_energy_eV": {"r²SCAN": 284.81, "RPBE": 284.85, "PBEsol": 284.93}, "shifts": [{"from": "free SiMe2(NMe2)2's C bonded to 3 H and N", "eV": {"r²SCAN": -1.34, "RPBE": -1.45, "PBEsol": -1.2}, "initial-state_part_in_r²SCAN_eV": 2.0, "final-state_part_in_r²SCAN_eV": -3.34}], "in_r²SCAN": {"bader_charge_without_and_with_the_hole_e": [-0.2, -0.93], "species'_gain_of_bader_electrons_with_the_hole": 0.65, "correction_for_the_hole's_images_already_included_eV": 0.0}}, {"line": "N 1s", "atom": "N4", "which_is": "N in C4H12NSi, bonded to 2 C and Si, and to Ta of the surface", "atoms_like_it_with_itself": 1, "bond_lengths_ang": {"C": [1.47, 1.48], "Si": [1.86], "surface Ta": [2.3]}, "height_over_the_clean_face's_outermost_heavy_atom_ang": 2.5, "binding_energy_eV": {"r²SCAN": 399.08, "RPBE": 399.09, "PBEsol": 399.23}, "shifts": [{"from": "free SiMe2(NMe2)2's N bonded to 2 C and Si", "eV": {"r²SCAN": 0.32, "RPBE": 0.15, "PBEsol": 0.3}, "initial-state_part_in_r²SCAN_eV": 2.9, "final-state_part_in_r²SCAN_eV": -2.58}], "in_r²SCAN": {"bader_charge_without_and_with_the_hole_e": [-1.5, -1.32], "species'_gain_of_bader_electrons_with_the_hole": 0.61, "correction_for_the_hole's_images_already_included_eV": -0.02}}, {"line": "C 1s", "atom": "C5", "which_is": "C in C4H12NSi, bonded to 3 H and Si, and to Ta of the surface", "atoms_like_it_with_itself": 1, "bond_lengths_ang": {"H": [1.09, 1.09, 1.11], "Si": [1.91], "surface Ta": [2.78]}, "height_over_the_clean_face's_outermost_heavy_atom_ang": 2.9, "binding_energy_eV": {"r²SCAN": 284.03, "RPBE": 284.05, "PBEsol": 284.09}, "shifts": [{"from": "free SiMe2(NMe2)2's C bonded to 3 H and Si", "eV": {"r²SCAN": -0.66, "RPBE": -0.84, "PBEsol": -0.67}, "initial-state_part_in_r²SCAN_eV": 2.08, "final-state_part_in_r²SCAN_eV": -2.74}], "in_r²SCAN": {"bader_charge_without_and_with_the_hole_e": [-0.71, -1.41], "species'_gain_of_bader_electrons_with_the_hole": 0.63, "correction_for_the_hole's_images_already_included_eV": -0.02}}, {"line": "C 1s", "atom": "C6", "which_is": "C in C2H5N, bonded to 3 H and N", "atoms_like_it_with_itself": 1, "bond_lengths_ang": {"H": [1.09, 1.1, 1.1], "N": [1.47]}, "height_over_the_clean_face's_outermost_heavy_atom_ang": 2.9, "binding_energy_eV": {"r²SCAN": 285.57, "RPBE": 285.56, "PBEsol": 285.54}, "shifts": [{"from": "free SiMe2(NMe2)2's C bonded to 3 H and N", "eV": {"r²SCAN": -0.58, "RPBE": -0.74, "PBEsol": -0.59}, "initial-state_part_in_r²SCAN_eV": 1.81, "final-state_part_in_r²SCAN_eV": -2.39}], "in_r²SCAN": {"bader_charge_without_and_with_the_hole_e": [0.33, -0.81], "species'_gain_of_bader_electrons_with_the_hole": 0.56, "correction_for_the_hole's_images_already_included_eV": -0.02}}, {"line": "C 1s", "atom": "C7", "which_is": "C in C4H12NSi, bonded to 3 H and Si", "atoms_like_it_with_itself": 1, "bond_lengths_ang": {"H": [1.09, 1.09, 1.1], "Si": [1.89]}, "height_over_the_clean_face's_outermost_heavy_atom_ang": 3.5, "binding_energy_eV": {"r²SCAN": 284.18, "RPBE": 284.2, "PBEsol": 284.22}, "shifts": [{"from": "free SiMe2(NMe2)2's C bonded to 3 H and Si", "eV": {"r²SCAN": -0.51, "RPBE": -0.69, "PBEsol": -0.54}, "initial-state_part_in_r²SCAN_eV": 1.77, "final-state_part_in_r²SCAN_eV": -2.28}], "in_r²SCAN": {"bader_charge_without_and_with_the_hole_e": [-0.73, -1.39], "species'_gain_of_bader_electrons_with_the_hole": 0.65, "correction_for_the_hole's_images_already_included_eV": -0.04}}, {"line": "C 1s", "atom": "C8", "which_is": "C in C4H12NSi, bonded to 3 H and N", "atoms_like_it_with_itself": 2, "bond_lengths_ang": {"H": [1.09, 1.1, 1.1], "N": [1.48]}, "height_over_the_clean_face's_outermost_heavy_atom_ang": 3.3, "binding_energy_eV": {"r²SCAN": 285.65, "RPBE": 285.61, "PBEsol": 285.58}, "shifts": [{"from": "free SiMe2(NMe2)2's C bonded to 3 H and N", "eV": {"r²SCAN": -0.5, "RPBE": -0.69, "PBEsol": -0.55}, "initial-state_part_in_r²SCAN_eV": 1.79, "final-state_part_in_r²SCAN_eV": -2.29}], "in_r²SCAN": {"bader_charge_without_and_with_the_hole_e": [0.28, -0.8], "species'_gain_of_bader_electrons_with_the_hole": 0.58, "range_of_the_like_atoms'_initial-state_shifts_from_this_one_eV": [0.0, 0.14], "correction_for_the_hole's_images_already_included_eV": -0.03}}, {"line": "Ta 4f7/2", "atom": "Ta9", "which_is": "surface Ta bonded to H and 10 Ta, and to C and N of the species", "atoms_like_it_with_itself": 1, "bond_lengths_ang": {"H": [2.17], "Ta": "2.80 to 3.43", "species C": [2.21], "species N": [2.57]}, "height_over_the_clean_face's_outermost_heavy_atom_ang": 0.1, "binding_energy_eV": {"r²SCAN": 22.2, "RPBE": 22.15, "PBEsol": 22.15}, "shifts": [{"from": "the substrate's own line", "eV": {"r²SCAN": 0.63, "RPBE": 0.59, "PBEsol": 0.58}, "initial-state_part_in_r²SCAN_eV": 0.69, "final-state_part_in_r²SCAN_eV": -0.06}], "in_r²SCAN": {"bader_charge_without_and_with_the_hole_e": [0.3, -0.41], "correction_for_the_hole's_images_already_included_eV": 0.0}}, {"line": "Ta 4f7/2", "atom": "Ta10", "which_is": "surface Ta bonded to H and 10 Ta", "atoms_like_it_with_itself": 1, "bond_lengths_ang": {"H": [1.97], "Ta": "2.79 to 3.29"}, "height_over_the_clean_face's_outermost_heavy_atom_ang": 0.0, "binding_energy_eV": {"r²SCAN": 21.91, "RPBE": 21.89, "PBEsol": 21.89}, "shifts": [{"from": "the substrate's own line", "eV": {"r²SCAN": 0.35, "RPBE": 0.32, "PBEsol": 0.32}, "initial-state_part_in_r²SCAN_eV": 0.44, "final-state_part_in_r²SCAN_eV": -0.09}], "in_r²SCAN": {"bader_charge_without_and_with_the_hole_e": [0.06, -0.64], "correction_for_the_hole's_images_already_included_eV": 0.0}}, {"line": "Ta 4f7/2", "atom": "Ta11", "which_is": "surface Ta bonded to H and 10 Ta, and to C and Si of the species", "atoms_like_it_with_itself": 1, "bond_lengths_ang": {"H": [2.31], "Ta": "2.82 to 3.33", "species C": [2.78], "species Si": [2.8]}, "height_over_the_clean_face's_outermost_heavy_atom_ang": 0.1, "binding_energy_eV": {"r²SCAN": 22.12, "RPBE": 22.09, "PBEsol": 22.09}, "shifts": [{"from": "the substrate's own line", "eV": {"r²SCAN": 0.55, "RPBE": 0.52, "PBEsol": 0.53}, "initial-state_part_in_r²SCAN_eV": 0.68, "final-state_part_in_r²SCAN_eV": -0.13}], "in_r²SCAN": {"bader_charge_without_and_with_the_hole_e": [0.12, -0.6], "correction_for_the_hole's_images_already_included_eV": 0.0}}, {"line": "Ta 4f7/2", "atom": "Ta12", "which_is": "surface Ta bonded to H and 10 Ta, and to N of the species", "atoms_like_it_with_itself": 1, "bond_lengths_ang": {"H": [2.02], "Ta": "2.82 to 3.43", "species N": [2.19]}, "height_over_the_clean_face's_outermost_heavy_atom_ang": 0.1, "binding_energy_eV": {"r²SCAN": 22.23, "RPBE": 22.18, "PBEsol": 22.17}, "shifts": [{"from": "the substrate's own line", "eV": {"r²SCAN": 0.66, "RPBE": 0.62, "PBEsol": 0.61}, "initial-state_part_in_r²SCAN_eV": 0.7, "final-state_part_in_r²SCAN_eV": -0.04}], "in_r²SCAN": {"bader_charge_without_and_with_the_hole_e": [0.47, -0.24], "correction_for_the_hole's_images_already_included_eV": 0.0}}], "agreement_of_the_functionals": {"shifts_whose_sign_they_agree_on": 12, "shifts_whose_sign_they_disagree_on": 0, "their_mean_span": "0.14 eV, or 24% of the shifts' mean size"}, "clean_face's_top_atoms'_binding_energies_in_r²SCAN_eV": ["Ta bonded to 10 Ta, 0.0 Å deep: 21.91", "Ta bonded to 14 Ta, 2.2 Å deep: 21.58"], "structure": {"about": "In Å, with z along the outward normal. The atoms with lines are numbered, and the rest of the species and the slab's nearest atoms follow.", "cell_ang": [[11.41, 0.0, 0.0], [-3.803, 10.757, 0.0], [0.0, 0.0, 22.0]], "atoms": ["Si1 0.00 0.00 0.00", "N2 -4.90 -2.80 -0.65", "C3 -3.45 -3.00 -0.51", "N4 -1.36 1.25 0.25", "C5 1.57 0.85 0.68", "C6 -5.54 -2.52 0.65", "C7 -0.26 -1.35 1.30", "C8 -2.53 0.79 1.02", "Ta9 -3.24 -1.56 -2.18", "Ta10 3.41 3.73 -2.23", "Ta11 1.52 1.07 -2.10", "Ta12 -5.25 -4.34 -2.17", "H 1.28 1.45 1.55", "H 2.26 0.07 1.00", "H 2.17 1.55 0.06", "H 0.62 -2.00 1.30", "H -1.13 -1.98 1.13", "H -0.35 -0.89 2.29", "H -2.98 -2.05 -0.08", "H -3.18 -3.76 0.23", "H -5.48 -3.41 1.29", "H -6.59 -2.28 0.51", "H -5.04 -1.68 1.14", "C -0.99 2.57 0.80", "H -0.08 2.95 0.33", "H -0.83 2.51 1.89", "H -1.80 3.29 0.61", "H -2.84 -0.19 0.69", "H -3.36 1.48 0.86", "H -2.29 0.76 2.09", "H 3.78 5.36 -1.19", "Ta -6.09 -1.60 -2.19", "Ta -1.46 1.06 -2.04", "Ta -2.33 -4.33 -2.18", "Ta -0.37 -1.64 -2.22", "Ta 2.42 2.40 -4.47", "Ta 4.33 5.10 -4.48", "Ta -2.33 -0.28 -4.49", "Ta 4.33 1.08 -2.23", "Ta -6.13 -5.65 -4.51", "Ta -8.08 -4.30 -2.24", "Ta 0.56 3.79 -2.30", "Ta -4.23 -2.96 -4.45", "Ta -4.31 1.08 -2.24", "Ta 6.27 3.74 -2.22", "Ta 2.46 -1.62 -2.24", "Ta 0.52 -0.26 -4.44", "Ta 9.07 3.81 -2.24", "Ta 5.28 2.41 -4.48", "Ta -7.09 -2.95 -4.47", "Ta -5.18 -0.27 -4.48", "Ta -1.38 -2.97 -4.48", "Ta 3.37 -0.27 -4.46", "Ta -0.43 2.40 -4.44"]}, "run_times": ["the ground state of a slab in VASP, in PBEsol and then RPBE and then r²SCAN (91 atoms): 2,245 s on 16 vCPUs (Intel Xeon).", "a core hole of a slab in VASP, in PBEsol and then RPBE and then r²SCAN, 12 runs (91 atoms): 1,720 to 4,422 s each on 16 vCPUs (AMD EPYC, Intel Xeon)."]}